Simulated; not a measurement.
{"formula": "PtCu3", "space_group": "Pm-3m", "property": "relaxed structure and ground state", "method": {"name": "revPBE+D3", "program": "dft", "in_general": "The crystal is relaxed with density functional theory in a plane-wave PAW code, using revPBE+D3, with spin. That is revPBE, a GGA functional, with the D3(BJ) correction for dispersion forces. DFT starts from a learned potential's guess (PET-MAD or PET-OMat) where that lies near the starting structure, and from the starting structure too where the guess goes far. A few collinear magnetic orders are tried wherever a moment survives, and the relaxation keeps the starting symmetry unless such an order lowers it. All this is at 0 K, for perfectly ordered crystals, without zero-point energy, spin–orbit coupling or a Hubbard U."}, "values": {"volume_Å3_per_atom": 12.09, "density_g_per_cm3": 13.25, "formation_energy_eV_per_atom": -0.121, "band_gap_eV": 0.0, "magnetic_order": "none"}, "structure": {"cell": {"a": 3.643}, "sites": [["Pt", "1a", 0, 0, 0], ["Cu", "3c", 0, 0.5, 0.5]], "relaxed_in": "revPBE+D3", "starting_structure": "a calculated one from the Materials Project", "before_relaxation": {"space_group": "Pm-3m", "cell": {"a": 3.683}, "sites": [["Pt", "1a", 0, 0, 0], ["Cu", "3c", 0, 0.5, 0.5]]}}, "notes_on_the_results": {"notes": ["Relaxed PtCu₃: space group Pm-3m, 4 atoms in the primitive cell, 12.09 Å³ per atom, 13.25 g/cm³", "Neighbours: Pt has 12 Cu at 2.58 Å [cuboctahedron]. Cu has 4 Pt at 2.58 Å and 8 Cu at 2.58 Å [cuboctahedron]. The shortest Pt–Pt distance is 3.64 Å.", "Formation energy: −0.121 eV per atom, from fcc Pt (space group Fm-3m) and fcc Cu (space group Fm-3m).", "Magnetism: no moments. No lower state came from starting with parallel spins.", "Band gap (revPBE+D3): none, so it is a metal. The density of states at the Fermi level, averaged over about 0.1 eV, is 0.44 per eV per atom."]}, "run_times": {"this_calculation": ["revPBE+D3 single point, 4 runs (4 atoms): from 3 s (686 k-points, light settings) to 4 s (686 k-points, spin-polarised, light settings) on 4 vCPUs (AMD EPYC), summing to 15 s.", "revPBE+D3 relaxation, 2 runs (4 atoms): 5 s (686 k-points, 5 steps) and 7 s (4,394 k-points, 4 steps) on 4 vCPUs (AMD EPYC).", "revPBE+D3 single point with band energies (4 atoms, 11×11×11 k-mesh, bands at 176 k-points): 4 s on 4 vCPUs (AMD EPYC).", "s-dftd3, D3 dispersion energies at several volumes (4 atoms): 1 s on 4 vCPUs (AMD EPYC).", "Together these used 2.1 vCPU-minutes."]}}